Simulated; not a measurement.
{"formula": "ZrNi2ZnAl4", "space_group": "I4/mmm", "property": "relaxed structure and formation energy", "method": {"name": "r²SCAN", "program": "dft", "known_error": "On alloys and other crystals with few anions or none in our tests, it missed measured formation enthalpies by 0.05 eV per atom and volumes by 1.5% on average. Its competing phases and elements may have used any of our builds. Put on one zero, their energies agreed within 0.13 meV per atom in nine of ten, but about one magnetic run in fifty ended in another state."}, "notes": ["A learned potential took the relaxation's first steps, and DFT finished it. No distortion of lower symmetry was looked for, except any that an order of spins or orbitals brings, so the crystal may be unstable against one.", "The hull is built from a list of measured and predicted phases of these elements, in the same method. Most of those were relaxed by a learned potential and then loosely by DFT, which in a few left the potential's cell as it was.", "In our tests the cohesive energies of 22 transition metals missed by 0.4 eV per atom on average, and a compound carries its elements' errors in proportion.", "The states at the Fermi level are averaged over about 0.1 eV.", "Our list of phases has no other structure of this formula, so none was compared."], "values": {"formation_energy_eV_per_atom": -0.57, "energy_above_hull_meV_per_atom": 35, "cohesive_energy_eV_per_atom": 4.42, "band_gap_eV": 0.0, "states_at_fermi_level_per_eV_per_atom": 0.4, "unenhanced_sommerfeld_coefficient_mJ_per_K2_per_mol_of_atoms": 0.95, "density_g_per_cm3": 5.51, "volume_Å3_per_atom": 14.38, "magnetic_order": "none", "dimensions_of_bonding": 3, "is_polar": false, "nearest_neighbours_Å": {"Ni–Al": 2.39, "Zr–Zn": 2.82}, "neighbours": {"Zr": "4 Zn at 2.82 Å and 8 Al at 2.91 Å [cuboctahedron]", "Ni": "8 Al (4 at 2.39 and 4 at 2.60 Å) and 4 Ni at 2.84 Å [distorted cuboctahedron]", "Zn": "4 Zr at 2.82 Å and 8 Al at 2.91 Å [cuboctahedron]", "Al": "4 Ni (2 at 2.39 and 2 at 2.60 Å), 4 Al at 2.82 Å, 2 Zr at 2.91 Å and 2 Zn at 2.91 Å"}, "shortest_distances_of_other_pairs_Å": {"Zr–Ni": 3.44, "Ni–Zn": 3.79, "Zr–Zr": 3.99, "Zn–Zn": 3.99}, "lowest_mixture_of_other_formulas": [{"formula": "Ni3Al4", "space_group": "Ia-3d", "share_of_atoms": 0.438, "formation_energy_eV_per_atom": -0.654, "structure_is_from": "the Materials Project"}, {"formula": "Zr2Zn3Al3", "space_group": "Im-3m", "share_of_atoms": 0.333, "formation_energy_eV_per_atom": -0.49, "structure_is_from": "our own calculations"}, {"formula": "Zr6Ni7Al16", "space_group": "Fm-3m", "share_of_atoms": 0.201, "formation_energy_eV_per_atom": -0.683, "structure_is_from": "the Materials Project"}, {"formula": "NiAl", "space_group": "Pm-3m", "share_of_atoms": 0.028, "formation_energy_eV_per_atom": -0.676, "structure_is_from": "the Materials Project"}], "energy_above_that_mixture_meV_per_atom": 35}, "structure": {"cell": {"a": 3.989, "c": 14.46}, "sites": [["Zr", "2a", 0, 0, 0], ["Ni", "4e", 0, 0, 0.2381], ["Zn", "2b", 0, 0, 0.5], ["Al", "8g", 0, 0.5, 0.1468]], "relaxed_in": "r²SCAN", "before_relaxation": {"source": "a calculated one, made by putting other elements into a structure from the Materials Project or the Crystallography Open Database and relaxing it with the learned potential PET-OMat", "space_group": "I4/mmm", "cell": {"a": 4.016, "c": 14.519}, "sites": [["Zr", "2a", 0, 0, 0], ["Ni", "4e", 0, 0, 0.2382], ["Zn", "2b", 0, 0, 0.5], ["Al", "8g", 0, 0.5, 0.1463]]}}, "notes_on_the_results": {"notes": ["The formation energy is relative to ω-Zr (lower in r²SCAN than its usual form), ferromagnetic fcc Ni, hcp Zn and fcc Al.", "No lower state came from starting with parallel or opposed spins."]}, "run_times": {"relaxation_and_ground_state": ["The learned potential PET-OMat, first guess at the structure, which DFT may not use (8 atoms): 9 s on 4 vCPUs (AMD EPYC).", "r²SCAN single point, 12 runs: from 4 s (8 atoms, 392 k-points, light settings) to 20 s (16 atoms, 196 k-points, spin-polarised, light settings) on 4 vCPUs (Intel Xeon), summing to 2.2 min.", "r²SCAN single point (16 atoms, 288 k-points, spin-polarised, light settings): 20 s on 16 vCPUs (AMD EPYC).", "r²SCAN relaxation (8 atoms, 400 k-points, 6 steps): 12 s on 4 vCPUs (Intel Xeon 6975P-C).", "r²SCAN single point with band energies (8 atoms, 400 k-points, bands at 172 k-points): 18 s on 4 vCPUs (Intel Xeon 6975P-C).", "Together these used 17 vCPU-minutes."]}}